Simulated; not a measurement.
{"formula": "C16H10BrNO3", "space_group": "P-1", "property": "band gap", "method": {"name": "HSE06, without phonons or spin–orbit coupling, but for the values that name the coupling", "program": "dft", "known_error": ""}, "notes": ["Coordinates of k are in the reciprocal axes of the conventional cell."], "structure": {"cell": {"a": 5.63, "b": 7.844, "c": 14.448, "alpha": 96.38, "beta": 99.61, "gamma": 91.53}, "sites": [["C", "2i", 0.0197, 0.2472, 0.4124], ["C", "2i", 0.0312, 0.127, 0.8669], ["C", "2i", 0.0678, 0.3472, 0.2368], ["C", "2i", 0.0822, 0.4016, 0.1446], ["C", "2i", 0.0858, 0.2643, 0.701], ["C", "2i", 0.1232, 0.8285, 0.2932], ["C", "2i", 0.1243, 0.6497, 0.9272], ["C", "2i", 0.1417, 0.7401, 0.7501], ["C", "2i", 0.1517, 0.8984, 0.2115], ["C", "2i", 0.1677, 0.7905, 0.6627], ["C", "2i", 0.2316, 0.3346, 0.4012], ["C", "2i", 0.2418, 0.2229, 0.8629], ["C", "2i", 0.2548, 0.3834, 0.3143], ["C", "2i", 0.2679, 0.2892, 0.779], ["C", "2i", 0.3184, 0.7355, 0.9077], ["C", "2i", 0.4565, 0.2014, 0.0244], ["H", "2i", 0.0018, 0.2063, 0.4802], ["H", "2i", 0.0074, 0.0725, 0.9301], ["H", "2i", 0.1065, 0.3189, 0.637], ["H", "2i", 0.122, 0.6171, 0.9979], ["H", "2i", 0.3132, 0.973, 0.2069], ["H", "2i", 0.3315, 0.8598, 0.6555], ["H", "2i", 0.3776, 0.3621, 0.4607], ["H", "2i", 0.4166, 0.4513, 0.3038], ["H", "2i", 0.4322, 0.3625, 0.7765], ["H", "2i", 0.4378, 0.6554, 0.0733], ["O", "2i", 0.2589, 0.4863, 0.1298], ["O", "2i", 0.3128, 0.1024, 0.0482], ["O", "2i", 0.3318, 0.7799, 0.8216], ["N", "2i", 0.4318, 0.2618, 0.939], ["Br", "2i", 0.3718, 0.8623, 0.4014]], "relaxed_in": "r²SCAN+rVV10", "starting_structure": "a measured one from the Crystallography Open Database"}, "values": {"band_gap_eV": 2.71, "gap_type": "indirect", "valence_top_at": "zone-boundary point k = (0, 0.5, −0.5)", "conduction_bottom_at": "zone-boundary point k = (0.5, 0, 0)", "least_direct_gap_eV": 2.84, "least_direct_gap_at": "zone-boundary point k = (0.5, 0, 0)", "band_gap_with_spin_orbit_eV": 2.71}, "ground_state": {"method": "r²SCAN+rVV10", "program": "dft", "energy_above_hull_meV_per_atom": 275, "band_gap_eV": 2.04, "magnetic_order": "none"}, "notes_on_the_results": {"notes": ["Spin–orbit coupling doesn't change the gap in r²SCAN on this structure, and so is taken not to change HSE06's."]}, "run_times": {"this_property": ["HSE06 single point with band energies (62 atoms, 18 k-points, bands at 7 k-points): 79 s on 32 vCPUs (Intel Xeon).", "r²SCAN single point, 2 runs (62 atoms): 11 s (18 k-points) and 50 s (80 k-points) on 16 vCPUs (Intel Xeon).", "r²SCAN single point with band energies, 2 runs (62 atoms, 18 k-points): 13 s (bands at 14 k-points) and 16 s (bands at 53 k-points) on 16 vCPUs.", "r²SCAN+SOC single point with band energies (62 atoms, 18 k-points, with a search for the band edges over many further k-points): 22 s on 16 vCPUs (AMD EPYC).", "Together these used 72 vCPU-minutes.", "Of these, the runs added for a study of the band edges with spin–orbit coupling (methods run: r²SCAN, r²SCAN+SOC) used 30 vCPU-minutes.", "A calculation may also rest on runs that weren't added for it."]}}